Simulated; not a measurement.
{"formula": "CsV(SO4)2", "space_group": "P-3", "property": "electric field gradients and quadrupole couplings", "method": {"name": "r²SCAN+U (U = 1 eV on V)", "program": "dft", "known_error": "In our tests on 74 crystals, none a known magnet or with a U, 83 quadrupole couplings lay typically 10% from the measured ones, but small ones can be far off, and in four salts with nearly degenerate d orbitals Fe's Mössbauer splittings were mostly 1.6 to 3 times too large."}, "notes": ["The gradients are for atoms at rest. Vzz is the tensor's principal value of largest size. A coupling is the size of eQVzz/h, for the isotope's tabulated quadrupole moment Q (Stone, IAEA, INDC(NDS)-0833, 2021). A site's number counts its element's sites in the structure's order.", "The gradients are those of the magnetic state, whose order, uneven filling of the orbitals or slight distortion can give a site a gradient or an asymmetry that the structure's symmetry forbids. Where it makes a site's atoms differ, the largest is given. An NQR line leaves out the hyperfine field of that order, which would split it.", "The remaining notes are on the crystal's structure and ground state.", "In our tests on oxides, the gap in r²SCAN with a U missed measured ones by 0.5 eV on average, and was about as often too wide as too narrow.", "r²SCAN+U can choose the wrong magnetic order, or give one to a crystal that really has none."], "caution": "The crystal's structure or ground state is in some doubt; see the notes after the results.", "structure": {"cell": {"a": 4.898, "c": 8.845}, "sites": [["Cs", "1a", 0, 0, 0], ["V", "1b", 0, 0, 0.5], ["S", "2d", "1/3", "2/3", 0.3102], ["O", "2d", "1/3", "2/3", 0.1459], ["O", "6g", 0.0713, 0.3614, 0.3666]], "relaxed_in": "r²SCAN+U (U = 1 eV on V)", "starting_structure": "a calculated one from the Materials Project"}, "values": {"sites": {"Cs": {"Vzz_1e21_V_per_m2": 5.09, "asymmetry": 0.0, "isotope": "133Cs", "quadrupole_coupling_size_MHz": 0.422, "highest_NQR_line_MHz": 0.09}, "V": {"Vzz_1e21_V_per_m2": 7.55, "asymmetry": 0.0, "Vzz_axis": "along c", "isotope": "51V", "quadrupole_coupling_size_MHz": 9.49, "highest_NQR_line_MHz": 2.03}, "S": {"Vzz_1e21_V_per_m2": -2.84, "asymmetry": 0.0, "isotope": "33S", "quadrupole_coupling_size_MHz": 4.77, "highest_NQR_line_MHz": 2.39}, "O1": {"Vzz_1e21_V_per_m2": 12.9, "asymmetry": 0.0, "isotope": "17O", "quadrupole_coupling_size_MHz": 7.96, "highest_NQR_line_MHz": 2.39}, "O2": {"Vzz_1e21_V_per_m2": 14.3, "asymmetry": 0.1, "isotope": "17O", "quadrupole_coupling_size_MHz": 8.83, "highest_NQR_line_MHz": 2.64}}}, "ground_state": {"method": "r²SCAN+U", "program": "dft", "energy_above_hull_meV_per_atom": 0, "magnetic_order": "ferromagnetic", "kind_of_order_is_decided_in_this_method": false}, "notes_on_the_results": {"notes": ["By Löwdin's projections, V's d orbitals hold 3.14 electrons, and dxy + dx²−y² − (dxz + dyz)/2 − dz² is +0.51, with z along the axis of Vzz. These counts move charge from anions to cations, so they compare only between sites with like neighbours, and to about 0.03 electron. A positive imbalance makes Vzz more positive, but uneven p orbitals, which aren't counted, often outweigh it.", "The remaining notes are on the crystal's structure and ground state.", "The magnetic order is undecided, since the lowest states are too close to rank with confidence.", "The electrons with a U may settle in several states, and this is the lowest that a search found in this cell."]}, "run_times": {"this_property": ["r²SCAN+U single point with electric field gradients (12 atoms, 288 k-points, spin-polarised): 12 s on 16 vCPUs (AMD EPYC).", "r²SCAN+U single point (12 atoms, 288 k-points, spin-polarised): 15 s on 16 vCPUs (AMD EPYC).", "Together these used 7.2 vCPU-minutes."]}}